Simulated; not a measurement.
{"formula": "CePuI4", "space_group": "Imma", "property": "plasma frequency and Fermi velocity", "method": {"name": "r²SCAN+U (U = 1 eV on Ce and 1 eV on Pu)", "program": "The DFT code and BoltzTraP2 26.3.1", "known_error": "In our tests on 28 metals, its plasma frequencies missed the measured ones by 13% in the median and were mostly too high, most of all in the magnets Fe and FeSn, at 1.7 and 2.6 times the measured."}, "notes": ["BoltzTraP2 interpolated the bands from 3564 irreducible k-points. The sums over the Fermi surface are at 300 K, without spin–orbit coupling. The plasma frequency is Drude's, unscreened. All electrons are taken to have one mean free path λ, which isn't calculated. Correlations that make electrons heavier are left out.", "In reality an actinide's 5f bands are much changed by spin–orbit coupling and by correlation, which are left out, so these figures are only a rough guide wherever those bands reach the Fermi level.", "These figures depend on the U, and this method can leave a real Mott insulator metallic.", "These are the figures of the magnetic order that is given, and can change much with that order.", "Where Ce's 4f states lie at the Fermi level, their correlation can make the real velocity and plasma frequency far lower.", "The remaining notes are on the crystal's structure and ground state.", "The ground state's moments on plutonium are the spins alone, without the orbital moments that spin–orbit coupling brings. The real moments on plutonium, and their order, may be quite different, and in many such metals they vanish.", "r²SCAN+U can choose the wrong magnetic order, or give one to a crystal that really has none."], "caution": "The crystal's structure or ground state is in some doubt; see the notes after the results.", "values": {"plasma_frequency_eV": 0.95, "rms_fermi_velocity_1e5_m_per_s": 1.62, "resistivity_times_mean_free_path_1e-16_ohm_m2": 115, "lowest_plasma_frequency_eV": 0.88, "highest_plasma_frequency_eV": 1.04, "resistivity_times_mean_free_path_along_best_axis_1e-16_ohm_m2": 92.4, "resistivity_times_mean_free_path_along_worst_axis_1e-16_ohm_m2": 145, "spin_polarisation_of_current_percent": 100}, "structure": {"cell": {"a": 9.195, "b": 8.739, "c": 12.9}, "sites": [["Ce", "4a", 0, 0, 0], ["Pu", "4c", 0.25, 0.25, 0.25], ["I", "8h", 0, 0.0105, 0.7487], ["I", "8i", 0.237, 0.25, 0.5008]], "relaxed_in": "r²SCAN+U (U = 1 eV on Ce and 1 eV on Pu)", "starting_structure": "a calculated one from the Alexandria database"}, "ground_state": {"method": "r²SCAN+U", "program": "dft", "energy_above_hull_meV_per_atom": 23, "magnetic_order": "ferromagnetic"}, "notes_on_the_results": {"notes": ["The plasma frequency is 1.04 eV along b, 0.93 along a and 0.88 along c, with a root mean square of 0.95.", "The resistivity times λ is 92.4 × 10⁻¹⁶ Ω m² along b, 121 along a and 145 along c, with a harmonic mean of 115.", "The mean plasma frequency is 0.95 eV for the majority spin and 0.01 eV for the minority spin, which add in squares. In these sums the two spins have 0.57 and 0.00 states per eV and atom. With one relaxation time, the current's spin polarisation is 100%, in favour of the majority spin.", "The remaining notes are on the crystal's structure and ground state.", "The lowest calculated mixture of competing phases rests on the fitted energy of Pu, with which that metal's compounds can be off by 1 eV for each of its atoms. Alloys and other metal-rich compounds of Pu are left out in r²SCAN+U, and one of them might lower the mixture.", "The crystal comes out as a metal with its U, which suits insulators: a U favours moments, and an order of charges or orbitals that would open a gap can be missed.", "Spin–orbit coupling takes the ground state's density of states at the Fermi level from 0.53 to 0.67 per eV per atom."]}, "run_times": {"this_property": ["r²SCAN+U single point with band energies, 37 runs (12 atoms, 192 k-points, spin-polarised): from 1.9 min (bands at 77 k-points) to 51 min (bands at 188 k-points) on 16 vCPUs, summing to 7.4 h.", "r²SCAN+U single point with band energies, with its SCF unconverged, 8 runs (12 atoms, 192 k-points, spin-polarised): from 4.9 min (bands at 188 k-points) to 6.2 min (bands at 256 k-points) on 16 vCPUs (Intel Xeon), summing to 45 min.", "BoltzTraP2, band interpolation and Boltzmann transport, 5 runs (12 atoms): from 2 s (10 bands, 30 irreducible k-points) to 9 s (11 bands, 1,269 irreducible k-points) on 4 vCPUs (AMD EPYC), summing to 23 s.", "BoltzTraP2, band interpolation and Boltzmann transport (12 atoms, 11 bands, 3,564 irreducible k-points): 50 s on 32 vCPUs (AMD EPYC).", "Together these used 131 vCPU-hours."]}}